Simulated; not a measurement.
{"formula": "Mg2CoH5", "space_group": "P4/nmm", "property": "surface energy and band edges", "of": {"face": "(2 0 1)", "termination": "2 H (out of CoH4), with half a plane of Mg at 0.53 Å, CoH2 (out of CoH4) at 1.11 Å and Mg2H2 at 1.57 Å beneath it as cut"}, "method": {"name": "r²SCAN on a slab, with HSE06 for the band edges that are marked so", "program": "dft", "known_error": "In our tests on ten faces, ionisation energies were on average 0.4 eV off in HSE06 and 0.8 in r²SCAN, and up to 1.1 and 1.7 too low (MgO), and seven faces' affinities 0.3 and 0.4 eV off on average, and up to 0.9 and 1.2; the surface energy is untested."}, "notes": ["The cut isn't flat, but goes round some atoms.", "The cut breaks 32.8 Mg–H (2.17 to 2.36 Å) bonds per nm², for the two new faces together.", "The slab is bare and stoichiometric. A learned potential (PET-OMat) chose its cut and starting positions, from which r²SCAN relaxed it, with its middle held. A reconstruction may have been missed."], "caution": "Some of these results are doubtful; see the notes after them.", "structure": {"origin_choice": 2, "cell": {"a": 4.415, "c": 6.542}, "sites": [["Mg", "2a", 0.75, 0.25, 0], ["Mg", "2b", 0.75, 0.25, 0.5], ["Co", "2c", 0.25, 0.25, 0.2422], ["H", "2c", 0.25, 0.25, 0.0062], ["H", "8j", 0.0092, 0.0092, 0.2704]], "relaxed_in": "r²SCAN", "starting_structure": "a calculated one from the Materials Project", "slab": {"atoms": 128, "thickness_A": 16.7, "surface_cell": {"a": 4.42, "b": 13.81, "gamma": 90.0}}}, "values": {"surface_energy_J_per_m2": 0.78, "ionisation_energy_eV": 3.56, "electron_affinity_eV": 3.17, "ionisation_energy_hse06_eV": 3.94, "electron_affinity_hse06_eV": 2.62, "gap_at_face_eV": 0.39, "tensile_surface_stress_averaged_over_directions_N_per_m": 0.5, "outer_atoms_move_out_from_slab_middle_A": {"H": 0.01}}, "ground_state": {"method": "r²SCAN", "program": "dft", "energy_above_hull_meV_per_atom": 0, "magnetic_order": "none"}, "notes_on_the_results": {"notes": ["The band edges in HSE06 rest on its gap for the crystal, of 1.32 eV. If this gap lies between the filled and the empty d levels of Co, HSE06 may overstate it, since in pyrite it sets such levels over 1 eV farther apart than GW does (Zhang and Jiang, 2021, Front. Chem. 9, 747972).", "Another cut of this face gives 0.79 J/m².", "The remaining notes are on the crystal's structure and ground state.", "In r²SCAN, a gap as narrow as this crystal's is often half the real one, or less."]}, "run_times": {"this_property": ["The learned potential PET-OMat, first guess at the structure, which DFT may not use (16 atoms): 11 s on 4 vCPUs (AMD EPYC).", "The learned potential PET-OMat, screening and relaxations of candidate slabs, 3 runs (at most 128 atoms): from 85 s (1 face) to 5.0 min (12 faces) on 16 vCPUs, summing to 8.7 min.", "r²SCAN relaxation in a fixed cell, 8 runs (cell with vacuum): from 16 s (48 atoms, 20 k-points, 5 steps) to 56 s (128 atoms, 10 k-points, 4 steps) on 16 vCPUs (AMD EPYC), summing to 4.5 min.", "r²SCAN single point, 11 runs (cell with vacuum): from 11 s (48 atoms, 12 k-points) to 47 s (128 atoms, 21 k-points) on 16 vCPUs (AMD EPYC), summing to 4.4 min.", "r²SCAN single point, 4 runs: from 10 s (16 atoms, 280 k-points) to 17 s (48 atoms, 12 k-points, cell with vacuum) on 4 vCPUs (AMD EPYC), summing to 56 s.", "r²SCAN single point with band energies, 4 runs (cell with vacuum): from 34 s (80 atoms, 28 k-points, bands at 26 k-points) to 2.0 min (128 atoms, 21 k-points, bands at 21 k-points) on 16 vCPUs (AMD EPYC), summing to 4.6 min.", "r²SCAN single point with band energies, 2 runs (16 atoms, bands at 1 k-point): 7 s (108 k-points) and 7 s (245 k-points) on 4 vCPUs (AMD EPYC).", "HSE06 single point with band energies (16 atoms, 108 k-points, bands at 1 k-point): 11 s on 16 vCPUs (AMD EPYC).", "HSE06 single point, 4 runs (cell with vacuum): from 38 s (48 atoms, 12 k-points) to 2.9 min (80 atoms, 8 k-points) on 16 vCPUs (AMD EPYC), summing to 7.2 min.", "Together these used 8.0 vCPU-hours.", "These runs were for 4 cuts of its faces together."]}}